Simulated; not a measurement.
{"fragment": "TiCl", "formula": "TiCl", "covered_by": "Si*, 12 in the cell, or 8.8 a nm²", "face": "C54-TiSi₂(111)", "about": "Part of a network of reactions for the thermal atomic layer deposition of TiSi2 on itself. The slab was cut from the crystal at rev-vdW-DF2's lattice (a = 4.805, b = 8.267, c = 8.541 Å), and is 6.9 Å thick, with its lowest 42% of atoms held and Si outermost. In rev-vdW-DF2 it had the lowest surface energy of 26 endings of 9 low-index faces that aren't polar, each in its smallest cell, at chemical potentials midway between those of the film's equilibria with its two neighbouring solids. In rev-vdW-DF2's tests of this slab with Cl, CO and an adatom, a finer k-mesh than the energies' moved an energy of adsorption by up to 0.01 eV (1.1%), a wider cell (where the site was the same) by 0.006 eV (0.5%), and more held layers by 0.04 eV (3.5%), where the percentages are of those energies' mean size. The film is taken to be this form of the crystal, though it may grow in another, or be amorphous.", "method": "Plane-wave PAW DFT in our DFT code. rev-vdW-DF2 made the structures and vibrations, from starts that learned potentials proposed, and r²SCAN+rVV10, optB88-vdW and RPBE are single points on those structures. optB88-vdW is close kin to rev-vdW-DF2, so their agreement shows little. RPBE has no dispersion, so it binds large fragments too weakly, to the slab and to each other. A star marks what is adsorbed. Energies are electronic, with no zero-point energy unless they say so. PET-MAD ran with D3 dispersion. The slab is Ti24Si48, with its lowest 30 atoms held, in a cell of 1.36 nm² by 25 Å, with a dipole correction. Its k-mesh is 2×2 shifted for structures and 3×3 for energies, which are extrapolated from a Gaussian smearing of 0.2 eV. Each energy had a search for lower electronic states. rev-vdW-DF2's also tested for a magnet, and the other methods have spin only where it found one. In a bond or a structure the slab's atoms are marked (s) and the layer's (l), and z is from the slab's highest atom under the layer alone. Atoms count as bonded within 1.22 times the sum of their covalent radii plus 0.1 Å, and hollows of different stacking aren't told apart. Wavenumbers are with the slab held still, so by the reduced mass the stretch of a bond to one of its atoms is too low, by up to about half where that atom is much the lighter. The layer is held still too, so the stretch of a heavy atom's bond to one of its light atoms can be several times too low. The layer serves as the surface. Its atoms stay near their places in the lowest arrangement found in which all touch the slab, and none of the slab's moves by over about 1.8 Å. Each energy is taken against that layer alone. Whatever the equation names is added to the whole layer. Whether such a layer would form, or last at a process's temperature, isn't tested here.", "the_layer_alone_in_rev-vdW-DF2": {"copies_by_their_bonds": {"Si to 4 Si and 2 Ti": 6, "Si to 2 Si and 1 Ti": 6}, "contacts_of_bonding_length_between_copies": {"Si–Si": 12}, "it_rebuilds_the_face": "It moves atoms of the slab by up to about 1.2 Å."}, "known_errors": ["Against 9 binding energies of H, O and small molecules on Ru, Rh and Ir, derived from measurements, the mean absolute error was 0.33 eV (29% of the mean size) in rev-vdW-DF2, 0.49 (43%) in r²SCAN+rVV10, 0.33 (29%) in optB88-vdW and 0.29 (25%) in RPBE. In rev-vdW-DF2, all of them were too strong. RPBE's error is mostly that of NH₃ and two alkanes, which it binds too weakly or not at all. In rev-vdW-DF2, 7 differences between them of over 0.2 eV (0.61 on average) were 25% off, and 100% had the right sign. So rev-vdW-DF2 missed our pass mark (0.2 eV and 25%, with differences under 50% off and 85% right in sign). Trends between faces are barely tested. No measured case had a halogen, a precursor or a large ligand, or was on Mo or a compound.", "In all 26 whole reactions that were checked against tabulated enthalpies (of metal halides, carbonyls and RuO₄), all four methods put the way from the gaseous precursor to the film too far uphill, by a mean 1.6 to 1.9 eV a molecule (47% to 57% of the mean size). Their spread doesn't show this error, and how it's shared among the steps is unknown.", "That check is of clean faces. Among spectators only two values were checked, water's binding among O on Ru and CO's barrier to burning among O on Rh (with 0.44 of a layer, against the measured 0.5), and the mean absolute error was 0.18 eV (20% of the mean size) in rev-vdW-DF2, 0.33 (37%) in r²SCAN+rVV10, 0.18 (21%) in optB88-vdW and 0.27 (30%) in RPBE. These are too few for a pass.", "A lower arrangement may exist. A fragment that is no step's reactant has seldom had such a start.", "Of 161 random states and tops on covered faces, a search twice as long from another seed found one lower by over 0.1 eV for 29 (18%), by 1.12 eV at most, and only a higher one for 25. It found one for 1 of the 2 that had none.", "In 14 random cases with no spin in the narrower cells, VASP's r²SCAN+rVV10 gave the saddles' heights over their two ends within 0.008 eV of this program's on average (1.0% of their mean size), and 0.04 eV at worst."], "search": "The learned potential PET-MAD relaxed 40 starts, and then 16 changes to the lowest. Another learned potential relaxed the lowest again, with more starts. DFT relaxed 2 of the proposed structures.", "reaction": "Ti(solid) + HCl(g) → TiCl* + 0.5 H2(g)", "its_energy_eV": {"covered": {"rev-vdW-DF2": -2.48, "r²SCAN+rVV10": -2.7, "optB88-vdW": -2.51, "RPBE": -2.19, "range": "0.51 eV, 21% of their mean size (0.22 eV without RPBE)", "signs": "agree"}, "clean": {"rev-vdW-DF2": -2.38, "r²SCAN+rVV10": -2.52, "optB88-vdW": -2.45, "RPBE": -2.18}}, "rise_from_the_clean_face_eV": {"rev-vdW-DF2": -0.11, "r²SCAN+rVV10": -0.18, "optB88-vdW": -0.05, "RPBE": -0.01, "range": "0.17 eV, of values near zero (0.13 eV without RPBE)", "signs": "too near zero to tell"}, "in_rev-vdW-DF2": {"bonded": "Ti to 5 Si and 1 Ti", "bonded_on_the_clean_face": "Ti to 4 Si and 2 Ti", "bonds_to_the_slab_Å": {"Ti1–Si(s)": [2.47, 2.77], "Ti1–Si(l)": [2.51, 2.59, 2.65], "Ti1–Ti(s)": [3.21]}, "own_bonds_Å": {"Ti1–Cl2": 2.22}, "bader_charge_e": 0.76, "bader_charges_e": {"Ti1": 1.33, "Cl2": -0.57}, "work_function_eV": {"the_layer_alone": 5.03, "with_it": 5.3}, "wavenumbers_cm-1": "33 72 126 217 251 420", "structure_Å": "Ti1 0.00 0.00 1.44; Cl2 0.04 0.13 3.66; Ti(s) -1.77 0.19 -1.23; Si(s) 0.22 -1.32 -0.99; Si(s) 0.31 2.00 0.03; Si(l) 2.29 0.23 0.44; Si(l) -1.96 1.75 1.10; Si(l) 1.13 -2.30 1.08"}, "run_times": ["a search for a fragment's layers with the learned potential PET-MAD (102 atoms): 2,171 s on 16 vCPUs (AMD EPYC).", "anneals by molecular dynamics, and relaxations with a learned potential, and not DFT (84 atoms): 143 s on one shared H100.", "relaxations with a learned potential, and not DFT, 2 runs (84 to 86 atoms): 1 to 7 s each on one shared H100.", "rev-vdW-DF2 relaxation of a slab in our DFT code, 5 runs (84 to 86 atoms): 62 to 192 s each on 16 vCPUs (AMD EPYC, Intel Xeon).", "rev-vdW-DF2 single point on a slab in our DFT code, with a search for lower electronic states, 4 runs (84 to 86 atoms): 19 to 446 s each on 16 vCPUs (AMD EPYC).", "a search for a fragment's poses with the learned potential PET-MAD (86 atoms): 155 s on 16 vCPUs (AMD EPYC).", "r²SCAN+rVV10 single point on a slab in our DFT code, with a search for lower electronic states, 2 runs (84 to 86 atoms): 125 to 192 s each on 16 vCPUs (AMD EPYC, Intel Xeon).", "optB88-vdW single point on a slab in our DFT code, with a search for lower electronic states, 2 runs (84 to 86 atoms): 51 to 71 s each on 16 vCPUs (Intel Xeon).", "RPBE single point on a slab in our DFT code, with a search for lower electronic states, 2 runs (84 to 86 atoms): 29 to 77 s each on 16 vCPUs (AMD EPYC, Intel Xeon).", "rev-vdW-DF2 force constants of an adsorbate by finite differences in our DFT code (86 atoms): 461 s on 16 vCPUs (Intel Xeon)."]}